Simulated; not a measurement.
{"formula": "LiAcMn2H8", "space_group": "R-3", "property": "relaxed structure and formation energy", "method": {"name": "r²SCAN", "program": "dft", "known_error": "On compounds other than oxides and halides in our tests, it missed measured formation enthalpies by 0.06 eV per atom and volumes by 1.6% on average."}, "notes": ["A learned potential took the relaxation's first steps, and DFT finished it. No distortion of lower symmetry was looked for, except any that an order of spins or orbitals brings, so the crystal may be unstable against one.", "The values with spin–orbit coupling rest on a further run, with no atom moved and the spins started along c. All the others leave it out.", "The hull is built from a list of measured and predicted phases of these elements, in the same method. Most of those were relaxed by a learned potential and then loosely by DFT, which in a few left the potential's cell as it was.", "In our tests the cohesive energies of 22 transition metals missed by 0.4 eV per atom on average, and a compound carries its elements' errors in proportion.", "The formation energy leaves out zero-point energy, which matters with so much hydrogen.", "A label such as H1 counts that element's sites, in the structure's order.", "Our list of phases has no other structure of this formula, so none was compared.", "Actinium has no stable isotope, so this crystal is radioactive.", "Its gap is called direct or indirect in the zone of the magnetic cell, which is twice as large as the crystal's primitive cell and folds its bands.", "r²SCAN can choose the wrong magnetic order, or give one to a crystal that really has none."], "caution": "Some of these results are doubtful; see the notes after them.", "structure": {"cell": {"a": 4.757, "c": 17.883}, "sites": [["Li", "3a", 0, 0, 0], ["Ac", "3b", 0, 0, 0.5], ["Mn", "6c", 0, 0, 0.3022], ["H", "6c", 0, 0, 0.1938], ["H", "18f", -0.0221, 0.2696, 0.3822]], "relaxed_in": "r²SCAN", "before_relaxation": {"source": "a calculated one from the Alexandria database", "space_group": "R-3", "cell": {"a": 4.64, "c": 17.158}, "sites": [["Li", "3a", 0, 0, 0], ["Ac", "3b", 0, 0, 0.5], ["Mn", "6c", 0, 0, 0.3108], ["H", "6c", 0, 0, 0.2093], ["H", "18f", 0.0036, 0.2832, 0.3769]]}}, "values": {"formation_energy_eV_per_atom": -0.321, "energy_above_hull_meV_per_atom": 43, "cohesive_energy_eV_per_atom": 2.84, "band_gap_eV": 1.3, "gap_is_direct": false, "least_direct_gap_eV": 1.31, "density_g_per_cm3": 5.0, "volume_Å3_per_atom": 9.74, "magnetic_order": "antiferromagnetic", "kind_of_order_is_decided_in_this_method": true, "net_moment_μB_per_formula_unit": 0.0, "formation_energy_with_spin_orbit_eV_per_atom": -0.319, "band_gap_with_spin_orbit_eV": 1.26, "dimensions_of_bonding": 3, "is_polar": false, "nearest_neighbours_Å": {"Mn–H": 1.83, "Li–H": 1.87, "Ac–H": 2.5}, "neighbours": {"Li": "6 H at 1.87 Å [LiH₆ octahedron, angles 80 to 100°]", "Ac": "12 H (6 at 2.50 and 6 at 2.79 Å) and 2 Mn at 3.54 Å (Mn–Ac–Mn 180°)", "Mn": "7 H (3 at 1.83, 1 at 1.94 and 3 at 1.96 Å), 3 Li at 2.80 Å, 3 Mn at 2.96 Å and 1 Ac at 3.54 Å", "H1": "1 Mn at 1.94 Å and 3 Ac at 2.79 Å", "H2": "2 Mn at 1.83 and 1.96 Å, 1 Li at 1.87 Å and 1 Ac at 2.50 Å"}, "lowest_mixture_of_other_formulas": [{"formula": "AcMn2H6", "space_group": "P6/mmm", "share_of_atoms": 0.75, "formation_energy_eV_per_atom": -0.381, "structure_is_by_analogy": true}, {"formula": "LiH", "space_group": "Fm-3m", "share_of_atoms": 0.167, "formation_energy_eV_per_atom": -0.468, "structure_is_from": "the Materials Project"}, {"formula": "H2", "share_of_atoms": 0.083}], "energy_above_that_mixture_meV_per_atom": 43}, "notes_on_the_results": {"notes": ["Through its 6 H, Li shares edges with 6 Mn, and corners with 6 Ac. Through its 12 H, Ac shares faces with 2 Mn, edges with 6 Ac and 6 Mn, and corners with 6 Li. Through its 7 H, Mn shares a face with 1 Ac, and edges with 3 Li, 3 Ac and 3 Mn.", "The formation energy is relative to bcc Li, fcc Ac, antiferromagnetic δ-Mn (lower in r²SCAN than its usual form) and H₂ molecules.", "Without a U, the gap in r²SCAN of a compound with moments on an open d shell can be several times too narrow."]}, "run_times": {"relaxation_and_ground_state": ["The learned potential PET-OMat, first guess at the structure, which DFT may not use (12 atoms): 7 s on 4 vCPUs (Intel Xeon).", "r²SCAN single point, 4 runs (12 atoms): from 12 s to 24 s (both of those: 81 k-points, spin-polarised) on 4 vCPUs (Intel Xeon), summing to 75 s.", "r²SCAN single point, 28 runs (spin-polarised): from 11 s (12 atoms, 320 k-points) to 50 s (24 atoms, 392 k-points, light settings) on 16 vCPUs, summing to 10 min.", "r²SCAN relaxation, 5 runs (spin-polarised): from 65 s (12 atoms, 320 k-points, 9 steps) to 3.7 min (24 atoms, 180 k-points, 13 steps) on 16 vCPUs (Intel Xeon), summing to 10 min.", "r²SCAN single point with band energies, 2 runs (24 atoms, 200 k-points, spin-polarised): 16 s (bands at 13 k-points) and 25 s (bands at 68 k-points) on 16 vCPUs (Intel Xeon).", "r²SCAN single point with band energies (24 atoms, 32 k-points, bands at 8 k-points, spin-polarised): 25 s on 4 vCPUs (Intel Xeon).", "r²SCAN+SOC single point with band energies (24 atoms, 32 k-points, bands at 8 k-points): 57 s on 16 vCPUs (Intel Xeon).", "Together these used 6.0 vCPU-hours."]}}